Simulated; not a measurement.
{"series": "Capture at the levels of La_Hf–Si_Hf in monoclinic HfO₂", "what_changes": "the charge", "about": "These values are gathered from the members' own records, and the series may have further members that aren't given here. A pair of members is compared in the methods that have both. The methods disagree on it if two put it in opposite orders, each by more than any stated margin, and it's otherwise too close to tell if one is within that margin. Signs are counted likewise. A percentage is null where the mean size is within the margin. Agreement between methods doesn't show that they're right.", "quantities": [{"quantity": "the level above the valence band, in eV", "methods_and_checks": ["DFT, in supercells of 120 to 224 sites, with the screened hybrid HSE06, r²SCAN with 1/ε∞ of exact exchange (DD-r²SCAN), the middle-range hybrid HISS and plain r²SCAN. Each has its own band edges and its own curves, along the line between the two charges' minima. A small v is a vacancy. HSE06's levels passed their lab check, missing 55 measured ones, mostly in Si, Ge and GaN, by 0.13 eV on average (10% of the gap), while HISS's and r²SCAN's failed it. HSE06's differences within a host missed by 0.14 eV, nearly their own mean size, its only three in oxides were about 0.4 eV too shallow, and no gate oxide or silicon nitride was checked."], "members": [{"member": "(+1/0)", "note": "+1 is never the stable charge. Its own record has further notes. The search for starts, in HSE06 or r²SCAN, met a state well under its own lowest La_Hf–Si_Hf(+1), at this charge or another, in which the host had rearranged further or another defect had formed. That state wasn't taken as a start.", "DD-r²SCAN": 0.76, "HISS": 0.74}, {"member": "(0/-1)", "note": "Its own record has further notes.", "HSE06": 1.29, "DD-r²SCAN": 1.74, "HISS": 1.72, "r²SCAN": 0.66}, {"member": "(-1/-2)", "note": "-2 is never the stable charge. Its own record has further notes.", "HSE06": 5.31, "DD-r²SCAN": 5.74, "HISS": 5.99, "r²SCAN": 4.42}, {"member": "(-2/-3)", "note": "-2 is never the stable charge.", "HSE06": 5.16, "DD-r²SCAN": 5.81, "HISS": 5.97, "r²SCAN": 4.47}]}, {"quantity": "the mean of the two charges' relaxation energies, in eV", "methods_and_checks": ["DFT, in supercells of 120 to 224 sites, with the screened hybrid HSE06, r²SCAN with 1/ε∞ of exact exchange (DD-r²SCAN), the middle-range hybrid HISS and plain r²SCAN. Each has its own band edges and its own curves, along the line between the two charges' minima. A small v is a vacancy. These missed their lab check: 20 in HSE06, mostly in GaN, were too large by 0.17 eV on average (53% of their mean), as an offset and not a factor, though changes within a host were good to 28%."], "members": [{"member": "(+1/0)", "note": "+1 is never the stable charge. Its own record has further notes. HSE06's, DD-r²SCAN's and HISS's rest on an extended curve.", "HSE06": 1.25, "DD-r²SCAN": 1.21, "HISS": 1.32}, {"member": "(0/-1)", "note": "Its own record has further notes. HSE06's, DD-r²SCAN's and r²SCAN's rest on an extended curve.", "HSE06": 1.46, "DD-r²SCAN": 1.53, "HISS": 1.61, "r²SCAN": 1.26}, {"member": "(-1/-2)", "note": "-2 is never the stable charge. Its own record has further notes. HSE06's, DD-r²SCAN's, HISS's and r²SCAN's rest on an extended curve.", "HSE06": 2.16, "DD-r²SCAN": 2.39, "HISS": 2.51}, {"member": "(-2/-3)", "note": "-2 is never the stable charge.", "HSE06": 1.18, "DD-r²SCAN": 1.23, "HISS": 1.31, "r²SCAN": 1.02}]}, {"quantity": "the classical barrier to capturing an electron, in eV, where the level is in the gap and the curves give one under 2.5", "methods_and_checks": ["DFT, in supercells of 120 to 224 sites, with the screened hybrid HSE06, r²SCAN with 1/ε∞ of exact exchange (DD-r²SCAN), the middle-range hybrid HISS and plain r²SCAN. Each has its own band edges and its own curves, along the line between the two charges' minima. A small v is a vacancy. These missed their lab check: half of 16 in HSE06 were 0.12 to 2.3 eV where the measured activation energy is under 0.09, so a high one doesn't show that the real capture is slow."], "members": [{"member": "(+1/0)", "note": "+1 is never the stable charge. Its own record has further notes. HSE06's is over 2.5."}, {"member": "(0/-1)", "note": "Its own record has further notes. r²SCAN's rests on an extended curve."}, {"member": "(-1/-2)", "note": "-2 is never the stable charge. Its own record has further notes. HSE06's, DD-r²SCAN's, HISS's and r²SCAN's rest on an extended curve."}, {"member": "(-2/-3)", "note": "-2 is never the stable charge.", "HSE06": 0.08, "DD-r²SCAN": 0.04, "HISS": 0.09}]}, {"quantity": "the classical barrier to capturing a hole, in eV, where the level is in the gap and the curves give one under 2.5", "methods_and_checks": ["DFT, in supercells of 120 to 224 sites, with the screened hybrid HSE06, r²SCAN with 1/ε∞ of exact exchange (DD-r²SCAN), the middle-range hybrid HISS and plain r²SCAN. Each has its own band edges and its own curves, along the line between the two charges' minima. A small v is a vacancy. These missed their lab check: half of 16 in HSE06 were 0.12 to 2.3 eV where the measured activation energy is under 0.09, so a high one doesn't show that the real capture is slow."], "members": [{"member": "(+1/0)", "note": "+1 is never the stable charge. Its own record has further notes. HSE06's, DD-r²SCAN's and HISS's rest on an extended curve.", "DD-r²SCAN": 0.02, "HISS": 0.06}, {"member": "(0/-1)", "note": "Its own record has further notes. HSE06's, DD-r²SCAN's, HISS's and r²SCAN's rest on an extended curve.", "HSE06": 0.0, "DD-r²SCAN": 0.03, "HISS": 0.02, "r²SCAN": 0.05}, {"member": "(-1/-2)", "note": "-2 is never the stable charge. Its own record has further notes. HSE06's is not found, as the level stops moving."}, {"member": "(-2/-3)", "note": "-2 is never the stable charge. HSE06's is over 2.5. r²SCAN's rests on an extended curve."}]}]}